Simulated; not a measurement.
{"formula": "C4H10N8NiS2", "space_group": "C2/c", "property": "band gap", "method": {"name": "HSE06, without phonons or spin–orbit coupling, but for the values that name the coupling", "program": "dft", "known_error": "In our tests on crystals of molecules or rare-gas atoms, HSE06's gap was 2 to 4.6 eV narrower than our G₀W₀'s and 3.8 narrower than one measured band gap, though 0.3 above one edge of absorption."}, "notes": ["Coordinates of k are in the reciprocal axes of the conventional cell."], "values": {"band_gap_eV": 4.3, "gap_type": "direct", "valence_top_at": "zone-boundary point k = (1, 0, 0)", "conduction_bottom_at": "zone-boundary point k = (1, 0, 0)", "least_direct_gap_eV": 4.3, "band_gap_with_spin_orbit_eV": 4.28}, "structure": {"cell": {"a": 14.638, "b": 7.884, "c": 8.935, "beta": 113}, "sites": [["Ni", "4e", 0, 0.1008, 0.25], ["C", "8f", 0.1114, 0.2575, 0.0862], ["C", "8f", 0.1384, 0.047, 0.6351], ["N", "8f", 0.0522, 0.2686, 0.1632], ["N", "8f", 0.07, 0.0658, 0.693], ["N", "8f", 0.1602, 0.1081, 0.0892], ["N", "8f", 0.1901, 0.1769, 0.6085], ["H", "8f", 0.0172, 0.3833, 0.1439], ["H", "8f", 0.0661, 0.1876, 0.7283], ["H", "8f", 0.1771, 0.2966, 0.6361], ["H", "8f", 0.2118, 0.111, 0.0381], ["H", "8f", 0.2569, 0.1539, 0.6044], ["S", "8f", 0.1317, 0.4215, 0.9752]], "relaxed_in": "r²SCAN+rVV10", "starting_structure": "a measured one from the Crystallography Open Database"}, "ground_state": {"method": "r²SCAN+rVV10", "program": "dft", "energy_above_hull_meV_per_atom": 55, "band_gap_eV": 2.33, "magnetic_order": "none"}, "notes_on_the_results": {"notes": ["The gap with spin–orbit coupling is HSE06's, less the 0.02 eV that the coupling takes from the gap in r²SCAN on this structure."]}, "run_times": {"this_property": ["HSE06 single point with band energies (50 atoms, 3×3×3 k-mesh, bands at 6 k-points): 74 s on 16 vCPUs (Intel Xeon).", "r²SCAN single point, 2 runs (50 atoms): 10 s (3×3×3 k-mesh) and 14 s (96 k-points) on 16 vCPUs (Intel Xeon).", "r²SCAN single point with band energies, 2 runs (50 atoms, 3×3×3 k-mesh): 14 s (bands at 14 k-points) and 29 s (bands at 65 k-points) on 16 vCPUs (Intel Xeon).", "r²SCAN+SOC single point with band energies (50 atoms, 3×3×3 k-mesh, with a search for the band edges over many further k-points): 27 s on 16 vCPUs (Intel Xeon).", "Together these used 45 vCPU-minutes.", "Of these, the runs added for a study of the band edges with spin–orbit coupling (methods run: r²SCAN, r²SCAN+SOC) used 25 vCPU-minutes.", "A calculation may also rest on runs that weren't added for it."]}}